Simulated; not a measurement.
{"formula": "Ca4SnSb", "space_group": "P4/mmm", "property": "Mössbauer parameters", "of": {"nucleus": "121Sb"}, "method": {"name": "r²SCAN", "program": "dft", "known_error": "In our tests its isomer shifts missed 16 measured ones by 0.5 mm/s on average, and its quadrupole couplings missed 83 measured ones of various elements, three of them Sb's, by 10% in the median."}, "notes": ["The parameters are for atoms at rest. Velocities are for the γ ray of 37.13 keV. The coupling is eQVzz, for the ground level's tabulated quadrupole moment Q of −543 mb (Stone, IAEA, INDC(NDS)-0833, 2021).", "The isomer shift is against InSb, from the density at the nucleus by a straight line that is fitted to the measured shifts of 16 sites. In our tests that line put InSb itself at +0.47 mm/s, and not at zero. How well it ranks similar crystals hasn't been tested.", "Spin–orbit coupling is left out, which can move the gradients at and beside Sn and Sb. In our tests it moved some heavy elements' by next to nothing, and Bi's in Bi₂Se₃ by over half."], "values": {"sites": {"Sb": {"isomer_shift_mm_per_s": 1.77, "quadrupole_coupling_mm_per_s": 0.46, "Vzz_1e21_V_per_m2": -1.04, "asymmetry": 0, "Vzz_axis": "along c"}}}, "structure": {"cell": {"a": 5.282, "c": 7.441}, "sites": [["Ca", "4i", 0, 0.5, 0.2454], ["Sn", "1a", 0, 0, 0], ["Sb", "1d", 0.5, 0.5, 0.5]], "relaxed_in": "r²SCAN", "starting_structure": "a calculated one from the Alexandria database"}, "ground_state": {"method": "r²SCAN", "program": "dft", "energy_above_hull_meV_per_atom": 43, "magnetic_order": "none"}, "notes_on_the_results": {"notes": ["By Löwdin's projections, Sb's valence shell holds 1.58 s and 4.36 p electrons, of which the p orbital along the axis of Vzz holds 1.45 electrons, and the two across it 1.45 each on average. These counts move charge from anions to cations, so they compare only between sites with like neighbours, and to about 0.03 electron. In our tests an imbalance of under 0.2 electron followed the gradient poorly. In a few test crystals an s electron was worth about −19 mm/s of shift, and a p electron +1."]}, "run_times": {"this_property": ["r²SCAN single point with electric field gradients (6 atoms, 1,936 k-points): 10 s on 16 vCPUs (AMD EPYC).", "r²SCAN single point with electric field gradients (6 atoms, 864 k-points): 18 s on 4 vCPUs (AMD EPYC).", "r²SCAN single point (6 atoms, 490 k-points): 19 s on 4 vCPUs (AMD EPYC).", "Together these used 5.1 vCPU-minutes."]}}